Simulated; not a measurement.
{"material": "amorphous Ta₃₁Ti₂₇Zr₂₇Y₁₅ oxide", "nominal_atomic_percent": {"O": 67.53, "Ta": 10.06, "Ti": 8.77, "Y": 4.87, "Zr": 8.77}, "how_its_cells_were_made": "The learned potential PET-MAD-S 1.6 cooled 6 melts of about 100 atoms (starting temperature 4000 to 4500 K) at 88 to 99 K/ps, with its pressure corrected to DFT's, to 45% of their starting temperature, and then to 300 K in a few ps. VASP, in r²SCAN+rVV10 without spin, then relaxed each glass's atoms and volume at 0 K. Springs kept the hot anions from pairing. So fast a quench leaves more disorder than a real glass has, and the composition may really crystallise or unmix.", "cell": "Number 3 of 6. One cell's values scatter about the glass's.", "atoms_in_the_cell": {"O": 67, "Ta": 10, "Ti": 9, "Y": 4, "Zr": 9}, "structure": {"method": "A learned potential's quench, last relaxed in r²SCAN+rVV10 by our DFT code.", "cubic_cell_side_angstrom": 10.746, "positions_angstrom": {"O": [[8.41, 7.48, 4.75], [6.46, 0.24, 6.49], [5.44, 5.79, 10.75], [0.33, 7.77, 4.61], [6.34, 1.26, 9.94], [9.09, 10.61, 6.06], [6.16, 0.73, 1.96], [0.62, 2.46, 6.58], [6.15, 4.65, 7.24], [2.65, 0.75, 7.41], [3.61, 4.38, 8.98], [7.66, 2.86, 2.62], [10.21, 9.02, 9.49], [4.39, 7.89, 2.5], [6.5, 8.97, 0.4], [8.8, 6.13, 0.46], [4.82, 10.2, 8.21], [1.46, 10.72, 10.28], [3.46, 10.7, 2.83], [3.47, 5.54, 1.39], [10.43, 6.09, 9.35], [1.43, 7.38, 2.3], [8.34, 2.72, 7.55], [1.1, 4.75, 0.75], [0.33, 2.72, 3.67], [9.23, 9.42, 3.37], [3.76, 9.92, 5.59], [4.34, 5.21, 3.81], [1.75, 6.72, 7.3], [4.21, 10.2, 10.61], [4.82, 2.94, 2.89], [4.97, 1.33, 4.77], [1.79, 5.22, 3.94], [7.58, 8.57, 6.87], [8.1, 5.08, 4.51], [10.01, 0.52, 8.21], [7.36, 7.81, 2.46], [6.42, 3.28, 5.07], [2.14, 9.05, 8.32], [10.4, 4.81, 5.51], [6.56, 5.51, 2.31], [7.75, 9.89, 8.94], [10.47, 8.38, 7.14], [5.95, 6.74, 5.39], [5.41, 3.28, 0.51], [7.58, 0.46, 4.0], [9.77, 3.45, 1.32], [7.39, 6.88, 9.27], [9.96, 5.82, 2.89], [4.77, 7.11, 8.44], [2.71, 4.12, 6.3], [1.05, 3.14, 9.31], [2.07, 2.11, 1.43], [6.06, 9.26, 4.15], [2.64, 2.44, 4.48], [10.33, 8.54, 1.18], [10.15, 1.52, 10.66], [8.6, 10.7, 0.91], [3.06, 7.83, 4.51], [7.8, 3.98, 9.78], [0.53, 10.66, 1.97], [3.5, 1.77, 9.57], [1.85, 7.12, 10.25], [8.92, 2.68, 5.16], [1.12, 10.21, 4.36], [4.54, 2.42, 7.08], [8.41, 5.59, 7.29]], "Ta": [[0.2, 8.99, 3.05], [3.08, 6.52, 3.06], [2.98, 10.59, 9.15], [6.09, 10.19, 9.68], [7.77, 4.06, 6.21], [0.71, 2.95, 0.38], [1.26, 3.85, 5.05], [0.81, 7.52, 8.61], [10.42, 10.33, 0.17], [9.66, 1.63, 6.72]], "Ti": [[4.61, 0.58, 6.46], [8.62, 5.52, 9.28], [9.87, 6.42, 4.64], [9.21, 9.57, 7.81], [6.4, 1.78, 3.56], [5.06, 4.56, 1.82], [6.98, 6.63, 3.94], [7.35, 9.86, 5.51], [4.23, 9.25, 3.79]], "Y": [[4.26, 1.44, 1.02], [5.61, 3.33, 9.02], [1.85, 8.79, 6.05], [8.02, 2.21, 0.53]], "Zr": [[6.95, 6.92, 0.67], [2.51, 2.8, 7.96], [7.44, 9.84, 2.33], [6.43, 6.82, 7.37], [0.09, 6.44, 0.87], [4.39, 3.44, 5.04], [1.78, 1.05, 3.27], [3.67, 6.14, 9.83], [9.32, 3.77, 3.27]]}}, "density": {"method": "The volume that VASP's r²SCAN+rVV10 gave after the learned potential's quench.", "known_error": "It was 4% from the measured density (root mean square) in 45 oxide glasses and dense films.", "g_per_cm3": 6.01}, "thermal_conductivity": {"method": "Calculated by the harmonic theory of Allen and Feldman, in r²SCAN+rVV10 without spin, by our plane-wave PAW DFT code. That relaxed the cell's atoms again at its volume, to 0.003 eV/Å, and found its force constants by perturbation theory, at 500 eV and Γ. They were interpolated to 4×4×4 wavevectors, with the long-ranged forces of the Born charges. A mode's diffusivity sums its couplings to the others by the heat flux, and we gave that sum's delta function a Gaussian's standard deviation of 1.2 meV, which is four spacings of the lower half of the modes. The modes have Bose–Einstein statistics, and the structure is frozen at every temperature. Anharmonicity, the long free paths of sound waves, any electrons' heat and a film's interfaces are left out.", "known_error": "It usually reads low, and it failed its check on films. For about 55 bulk oxide glasses at room temperature, it gave a median 0.8 of the measured value, and 0.65 to 1.1 for eight in ten. About a quarter of those were measured as diffusivities, which we multiplied by our own heat capacities. For 19 oxide and nitride films the median was 0.8 too, but that range was 0.5 to 1.6, and it predicted the changes between one laboratory's films no better than assuming none. In–Zn and In–Ga–Zn oxides read 0.45 to 0.75, and no oxide of Hf or Zr could be checked. Other temperatures are nearly unchecked, and the cold values can be much lower still, as Si₃N₄'s was at 100 K.", "at_300_k_w_per_m_k": 0.889, "along_x_y_and_z_at_300_k_w_per_m_k": [0.931, 0.861, 0.875], "by_temperature_w_per_m_k": {"100 K": 0.417, "150 K": 0.594, "200 K": 0.726, "250 K": 0.821, "300 K": 0.889, "400 K": 0.975, "500 K": 1.02, "600 K": 1.05}}, "dielectric_response": {"method": "Perturbation theory in r²SCAN+rVV10 by our DFT code, on a shifted 2×2×2 mesh, with the ions' part from the harmonic modes at Γ. One soft mode can dominate that part in a cell.", "known_error": "These weren't themselves checked against measurements. In 356 oxide cells both constants were a median 2% above those of a method in VASP, whose static constant erred by about 25% against measured oxides. That one was 1.6 to 1.8 times too high for five of nine films with much La or Zr, and only 0.4 to 0.6 of the four highest measured constants, those of Nb₂O₅, SrTa₂O₆, LaLuO₃ and a bismuth borate.", "electronic_dielectric_constant": 4.71, "static_dielectric_constant": 21.7, "mean_born_charges_e": {"O": -2.53, "Ta": 6.07, "Ti": 4.87, "Y": 4.14, "Zr": 5.36}}, "run_times": ["r²SCAN+rVV10 relaxation, perturbation theory with a field and Allen–Feldman sums in our DFT code (99 atoms): 613 s on 16 vCPUs (AMD EPYC)."]}